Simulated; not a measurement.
{"series": "Capture at the levels of C_O–K_i in α-quartz SiO₂", "what_changes": "the charge", "about": "These values are gathered from the members' own records, and the series may have further members that aren't given here. A pair of members is compared in the methods that have both. The methods disagree on it if two put it in opposite orders, each by more than any stated margin, and it's otherwise too close to tell if one is within that margin. Signs are counted likewise. A percentage is null where the mean size is within the margin. Agreement between methods doesn't show that they're right.", "quantities": [{"quantity": "the level above the valence band, in eV", "methods_and_checks": ["DFT, in supercells of 120 to 224 sites, with the screened hybrid HSE06, r²SCAN with 1/ε∞ of exact exchange (DD-r²SCAN), the middle-range hybrid HISS and plain r²SCAN. Each has its own band edges and its own curves, along the line between the two charges' minima. A small v is a vacancy. HSE06's levels passed their lab check, missing 55 measured ones, mostly in Si, Ge and GaN, by 0.13 eV on average (10% of the gap), while HISS's and r²SCAN's failed it. HSE06's differences within a host missed by 0.14 eV, nearly their own mean size, its only three in oxides were about 0.4 eV too shallow, and no gate oxide or silicon nitride was checked."], "members": [{"member": "(+3/+2)", "note": "Its own record has further notes. In C_O–K_i(+3), C has left its site. In C_O–K_i(+2), C has left its site. It's outside the gap in r²SCAN. The search for starts, in HSE06 or r²SCAN, met a state well under its own lowest C_O–K_i(+3), at this charge or another, in which the host had rearranged further or another defect had formed. That state wasn't taken as a start.", "HSE06": 0.93, "DD-r²SCAN": 2.24, "HISS": 1.32, "r²SCAN": 0.0}, {"member": "(+2/+1)", "note": "Its own record has further notes. In C_O–K_i(+2), C has left its site.", "HSE06": 1.76, "DD-r²SCAN": 3.01, "HISS": 2.24, "r²SCAN": 0.8}, {"member": "(0/-1)", "note": "Its own record has further notes."}]}, {"quantity": "the mean of the two charges' relaxation energies, in eV"}, {"quantity": "the classical barrier to capturing a hole, in eV, where the level is in the gap and the curves give one under 2.5", "methods_and_checks": ["DFT, in supercells of 120 to 224 sites, with the screened hybrid HSE06, r²SCAN with 1/ε∞ of exact exchange (DD-r²SCAN), the middle-range hybrid HISS and plain r²SCAN. Each has its own band edges and its own curves, along the line between the two charges' minima. A small v is a vacancy. These missed their lab check: half of 16 in HSE06 were 0.12 to 2.3 eV where the measured activation energy is under 0.09, so a high one doesn't show that the real capture is slow."], "members": [{"member": "(+3/+2)", "note": "Its own record has further notes. In C_O–K_i(+3), C has left its site. In C_O–K_i(+2), C has left its site.", "DD-r²SCAN": 0.0}, {"member": "(+2/+1)", "note": "Its own record has further notes. In C_O–K_i(+2), C has left its site.", "HISS": 0.02}, {"member": "(0/-1)", "note": "Its own record has further notes. HSE06's and r²SCAN's rest on an extended curve."}]}]}